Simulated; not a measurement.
{"material": "amorphous SiO₂/largely crystalline HfO₂ with an oxide layer of 50% Li and 50% Sr", "family": "dipole layers between amorphous silica and largely crystalline hafnia", "design": {"dopant": "Sr", "codopant": "Li", "share": 50}, "added_cations_1e14_per_cm2": {"Li": 3.63, "Sr": 3.63}, "method": "Learned potentials made this structure. NEP89 quenched the two films, and PET-MAD relaxed them, and then, with every mass set to 25 u, melted the middle of the stack at 5000 K, held it at 3200 K for 4.5 ps, cooled it to 1400 K in 9 ps and then to 100 K, and relaxed it. r²SCAN at 500 eV (PAW, Γ point, dipole correction) then relaxed it for up to 12 steps, towards 0.12 eV/Å. Atoms tagged 0 stayed where the potentials put them, and those tagged 2 moved as one body. The undoped stacks' and crystalline oxides' values were calculated beforehand in the DFT code, with the same PAW files. A threshold shift is the vacuum step of a blank, which is the same stack with a layer of HfO₂, less this stack's.", "check_against_measurements": "This method missed its check: for six elements, differences between mean shifts were 0.32 V off, where 0.25 was allowed and predicting no change gives 0.44. That supports a large change's direction, and not its size. The other quantities are unchecked. No measured shift was compared for Li. Measured with Sr alone, in other stacks: the most negative of five caps of unknown dose (Kirsch et al., Applied Physics Letters, 2008), whose shifts were 0.25 to 0.6 V in size (Sivasubramani et al., VLSI Symposium 2007).", "limits": "There is no silicon channel, gate metal or fixed charge, and the layer was put at the interface by hand. The potentials have no explicit long-range electrostatics. PET-MAD's energies favour large dipoles more than r²SCAN's do, so it probably exaggerates differences between layers. The slab's free faces can set its gap. The melt's height is fixed by an assumed volume for each oxide, which the added thickness mostly repeats.", "note": "This is one small glass. Its step scatters from glass to glass by 0.6 to 1.2 V, depending on the layer, so only the mean of many is a prediction. A state's shares are as the DFT code divides it among the atoms, and another division would give other shares.", "zero_of_the_shifts": "The blank only adds HfO₂ to HfO₂, which should shift nothing, yet its vacuum step lies 0.26 ± 0.05 V from that of the stack with no layer, for an unknown cause. So the zero of these shifts is unsure by about that much, and those from the blank were mostly more negative than the measured ones.", "threshold_shift_of_all_cells_V": {"mean": -0.884, "standard_error": 0.082, "cells": 128, "mean_from_the_stack_with_no_layer": -0.619}, "r2SCAN": {"vacuum_step_hafnia_less_silica_eV": -0.282, "slab_gap_eV": 4.312, "highest_filled_state_shares": {"Si": 0.03, "O": 0.95, "Hf": 0.02, "Li": 0.0, "Sr": 0.0}, "lowest_empty_state_shares": {"Si": 0.1, "O": 0.58, "Hf": 0.13, "Li": 0.03, "Sr": 0.16}, "threshold_shift_V": -1.635, "largest_force_left_eV_per_angstrom": 0.051, "dopants": {"Li": {"effective_coordination_number": 3.19, "oxygen_bond_angstrom": 1.904, "share_of_its_oxygens_on_Si": 0.43, "share_of_its_oxygens_on_Hf": 0.57}, "Sr": {"effective_coordination_number": 5.47, "oxygen_bond_angstrom": 2.563, "share_of_its_oxygens_on_Si": 0.42, "share_of_its_oxygens_on_Hf": 0.74}}, "Si_O_Si_bridges": 43, "oxygens_on_one_Si": 10, "O_O_bonds": 0}, "structure_from_the_learned_potentials": {"cell_angstrom": [10.5, 10.5, 28.0], "elements": "Si Si O O Si O Si O O O O O Si O O O Si O O O O Si O O Si O O O O O Si O O O O O O Si O O Si O O O Si O O O O O O Si O Si O O O Si O Si Si O Si Si Si Si Si O Si O Si O O O O Hf O Hf O O Hf O O Hf Hf Hf O Hf Hf O Hf O O O O O O O O Hf Hf O O O Hf Hf O Hf O O O O O Hf O O Hf Hf O O O Hf O O O O O Hf O O O Hf Hf O O O O Hf Hf Hf O O O O O O Li O Li O Sr Sr O Li Sr Li O Sr", "tags": "11101100101010010100111100111001100011101110011100100000011110100000011022212222111112112111122221212221221222112112221111211121112221221121212111111111111111", "positions_angstrom": [[7.879, 8.042, 11.083], [10.032, 4.131, 11.563], [6.983, 6.698, 10.94], [8.092, 8.083, 7.734], [0.182, 2.674, 9.077], [8.094, 8.054, 12.76], [3.524, 4.917, 7.76], [3.116, 3.634, 6.815], [1.753, 9.808, 10.181], [4.098, 6.416, 5.268], [4.341, 2.976, 11.414], [0.769, 2.7, 5.839], [1.148, 0.683, 10.861], [2.774, 8.664, 6.238], [2.64, 6.227, 7.401], [7.513, 1.468, 9.787], [5.498, 5.743, 5.9], [0.386, 3.856, 10.181], [1.29, 6.825, 5.312], [4.812, 10.078, 5.832], [3.781, 8.178, 10.473], [4.719, 3.502, 9.95], [9.215, 7.76, 10.127], [4.254, 0.17, 10.629], [6.309, 0.128, 6.026], [5.06, 5.32, 7.407], [6.863, 9.22, 14.856], [4.27, 6.204, 12.383], [3.55, 4.43, 9.298], [6.863, 2.955, 7.469], [2.055, 2.389, 6.795], [5.105, 2.234, 9.013], [2.799, 8.223, 13.008], [10.346, 6.828, 7.653], [1.585, 2.335, 8.353], [8.13, 5.674, 8.747], [3.79, 1.04, 13.232], [7.307, 0.638, 11.205], [6.001, 1.174, 11.947], [6.619, 6.899, 5.844], [9.888, 1.23, 12.996], [10.424, 1.301, 9.929], [6.318, 6.733, 14.323], [3.594, 10.123, 8.267], [2.75, 7.057, 6.007], [8.532, 4.221, 10.964], [6.057, 4.422, 9.996], [7.349, 9.542, 10.771], [6.418, 1.572, 5.267], [9.166, 7.465, 5.412], [8.424, 0.954, 12.334], [3.431, 10.082, 6.661], [10.021, 4.987, 5.902], [7.791, 7.989, 6.127], [2.642, 0.963, 6.297], [6.151, 4.342, 5.293], [6.517, 0.387, 7.611], [4.048, 7.793, 12.093], [2.273, 1.718, 11.248], [3.352, 9.637, 9.828], [4.339, 1.306, 11.768], [9.66, 3.036, 7.822], [7.161, 5.061, 11.008], [9.029, 7.041, 8.574], [10.364, 6.546, 6.042], [6.956, 3.012, 5.836], [6.589, 1.735, 8.497], [8.534, 3.008, 5.44], [9.867, 3.431, 6.247], [10.218, 2.814, 12.595], [6.614, 8.182, 13.664], [7.341, 9.453, 5.574], [5.93, 7.481, 22.727], [8.322, 9.23, 20.72], [3.122, 0.48, 22.674], [5.244, 5.014, 13.714], [5.601, 2.231, 20.916], [9.739, 0.477, 21.205], [5.929, 0.481, 22.727], [3.073, 9.232, 20.718], [3.072, 9.428, 18.466], [9.566, 9.393, 16.888], [4.082, 2.745, 16.918], [3.079, 2.29, 18.597], [8.584, 2.142, 18.552], [7.074, 9.23, 22.304], [9.365, 7.472, 18.93], [0.02, 7.55, 16.817], [4.488, 7.481, 21.2], [6.729, 4.615, 12.529], [0.554, 0.487, 16.562], [0.367, 0.147, 12.224], [3.704, 3.733, 14.062], [5.601, 5.73, 20.915], [3.072, 2.232, 20.718], [0.68, 0.477, 22.73], [3.072, 5.734, 20.718], [6.228, 4.17, 15.299], [8.37, 3.981, 22.679], [8.378, 5.641, 18.524], [1.825, 5.728, 22.305], [5.929, 3.982, 22.729], [0.35, 9.229, 20.917], [4.13, 5.756, 16.889], [7.075, 5.73, 22.305], [1.825, 2.228, 22.305], [1.584, 9.034, 17.043], [7.074, 2.229, 22.306], [0.68, 3.978, 22.733], [3.12, 3.98, 22.673], [1.489, 6.443, 17.546], [9.933, 2.128, 17.071], [8.322, 2.232, 20.721], [5.527, 4.251, 17.209], [1.798, 0.757, 18.223], [3.122, 7.481, 22.676], [9.738, 7.478, 21.205], [4.489, 3.981, 21.201], [1.88, 3.869, 18.503], [9.459, 3.992, 19.084], [6.507, 5.779, 18.16], [3.784, 1.943, 14.993], [0.35, 5.728, 20.918], [7.291, 3.316, 17.628], [4.258, 0.483, 19.052], [7.44, 0.569, 17.635], [0.349, 2.229, 20.92], [6.05, 9.956, 16.522], [6.778, 8.547, 17.832], [9.228, 5.892, 16.738], [0.682, 7.478, 22.73], [1.826, 9.227, 22.304], [9.738, 3.978, 21.206], [9.55, 0.437, 19.174], [8.371, 7.481, 22.68], [8.371, 0.479, 22.678], [4.418, 4.018, 19.092], [8.407, 9.346, 18.548], [4.489, 0.482, 21.202], [2.959, 5.626, 18.546], [5.6, 9.231, 20.914], [4.254, 9.173, 16.831], [8.322, 5.732, 20.72], [3.869, 7.54, 19.049], [2.052, 1.167, 15.514], [0.299, 7.39, 14.892], [2.621, 3.236, 12.36], [9.855, 0.976, 14.574], [5.407, 7.258, 17.869], [10.37, 5.453, 12.397], [2.914, 7.591, 15.413], [0.547, 7.948, 12.435], [5.554, 1.096, 15.488], [6.755, 4.766, 8.278], [7.717, 2.106, 15.319], [0.284, 3.87, 17.656], [5.424, 8.561, 12.629], [8.786, 5.878, 14.326]]}, "structure_after_r2SCAN": {"cell_angstrom": [10.5, 10.5, 28.0], "elements": "Si Si O O Si O Si O O O O O Si O O O Si O O O O Si O O Si O O O O O Si O O O O O O Si O O Si O O O Si O O O O O O Si O Si O O O Si O Si Si O Si Si Si Si Si O Si O Si O O O O Hf O Hf O O Hf O O Hf Hf Hf O Hf Hf O Hf O O O O O O O O Hf Hf O O O Hf Hf O Hf O O O O O Hf O O Hf Hf O O O Hf O O O O O Hf O O O Hf Hf O O O O Hf Hf Hf O O O O O O Li O Li O Sr Sr O Li Sr Li O Sr", "tags": "11101100101010010100111100111001100011101110011100100000011110100000011022212222111112112111122221212221221222112112221111211121112221221121212111111111111111", "positions_angstrom": [[7.809, 8.1, 10.983], [9.979, 4.2, 11.488], [6.932, 6.764, 10.77], [8.092, 8.083, 7.734], [0.187, 2.71, 9.074], [7.944, 8.142, 12.656], [3.524, 4.917, 7.76], [3.116, 3.634, 6.815], [1.695, 9.898, 10.16], [4.098, 6.416, 5.268], [4.397, 2.982, 11.383], [0.769, 2.7, 5.839], [1.126, 0.78, 10.853], [2.774, 8.664, 6.238], [2.64, 6.227, 7.401], [7.518, 1.533, 9.774], [5.498, 5.743, 5.9], [0.389, 3.93, 10.135], [1.29, 6.825, 5.312], [4.812, 10.078, 5.832], [3.681, 8.195, 10.29], [4.729, 3.497, 9.908], [9.201, 7.789, 10.1], [4.192, 0.194, 10.632], [6.309, 0.128, 6.026], [5.06, 5.32, 7.407], [6.616, 9.45, 14.627], [4.233, 6.231, 12.06], [3.536, 4.42, 9.289], [6.863, 2.955, 7.469], [2.055, 2.389, 6.795], [5.09, 2.216, 8.979], [2.736, 8.216, 12.824], [10.346, 6.828, 7.653], [1.585, 2.335, 8.353], [8.13, 5.674, 8.747], [3.717, 1.083, 13.192], [7.296, 0.658, 11.151], [5.997, 1.15, 11.933], [6.619, 6.899, 5.844], [9.842, 1.328, 12.937], [10.379, 1.359, 9.926], [6.09, 6.92, 14.165], [3.594, 10.123, 8.267], [2.75, 7.057, 6.007], [8.498, 4.203, 10.845], [6.05, 4.432, 9.912], [7.326, 9.597, 10.624], [6.418, 1.572, 5.267], [9.166, 7.465, 5.412], [8.43, 0.949, 12.242], [3.431, 10.082, 6.661], [10.021, 4.987, 5.902], [7.791, 7.989, 6.127], [2.642, 0.963, 6.297], [6.151, 4.342, 5.293], [6.517, 0.387, 7.611], [3.969, 7.811, 11.884], [2.235, 1.845, 11.159], [3.286, 9.696, 9.8], [4.348, 1.322, 11.766], [9.66, 3.036, 7.822], [7.178, 5.13, 10.86], [9.029, 7.041, 8.574], [10.364, 6.546, 6.042], [6.956, 3.012, 5.836], [6.589, 1.735, 8.497], [8.534, 3.008, 5.44], [9.867, 3.431, 6.247], [10.147, 2.9, 12.518], [6.437, 8.344, 13.492], [7.341, 9.453, 5.574], [5.691, 7.912, 22.488], [8.084, 9.661, 20.481], [2.884, 0.911, 22.436], [5.162, 5.154, 13.491], [5.362, 2.662, 20.677], [9.5, 0.908, 20.966], [5.691, 0.912, 22.488], [2.834, 9.663, 20.479], [2.864, 9.855, 18.24], [9.349, 9.746, 16.658], [3.878, 3.098, 16.7], [2.838, 2.697, 18.369], [8.39, 2.554, 18.327], [6.835, 9.661, 22.066], [9.168, 7.882, 18.704], [-0.182, 7.929, 16.573], [4.249, 7.912, 20.961], [6.768, 4.79, 12.426], [0.327, 0.848, 16.398], [0.386, 0.26, 12.238], [3.575, 3.921, 13.817], [5.362, 6.161, 20.676], [2.833, 2.663, 20.479], [0.442, 0.908, 22.492], [2.833, 6.165, 20.479], [6.091, 4.431, 15.122], [8.132, 4.413, 22.44], [8.165, 6.075, 18.314], [1.587, 6.159, 22.066], [5.691, 4.413, 22.49], [0.112, 9.66, 20.678], [3.92, 6.118, 16.648], [6.836, 6.161, 22.066], [1.586, 2.659, 22.066], [1.366, 9.438, 16.827], [6.836, 2.661, 22.067], [0.441, 4.41, 22.494], [2.882, 4.411, 22.434], [1.314, 6.871, 17.301], [9.715, 2.563, 16.827], [8.083, 2.663, 20.482], [5.318, 4.609, 17.008], [1.581, 1.151, 18.052], [2.883, 7.912, 22.437], [9.499, 7.909, 20.966], [4.25, 4.413, 20.962], [1.662, 4.287, 18.235], [9.235, 4.418, 18.844], [6.305, 6.155, 17.904], [3.602, 2.204, 14.844], [0.111, 6.16, 20.68], [7.017, 3.632, 17.459], [4.046, 0.906, 18.821], [7.268, 0.928, 17.375], [0.111, 2.66, 20.681], [5.869, 10.282, 16.291], [6.565, 8.916, 17.654], [9.05, 6.256, 16.534], [0.443, 7.909, 22.491], [1.588, 9.658, 22.065], [9.499, 4.409, 20.967], [9.358, 0.846, 18.926], [8.132, 7.912, 22.441], [8.132, 0.91, 22.439], [4.194, 4.429, 18.856], [8.2, 9.752, 18.317], [4.251, 0.913, 20.963], [2.752, 6.032, 18.312], [5.361, 9.662, 20.676], [4.046, 9.597, 16.601], [8.083, 6.164, 20.481], [3.662, 7.956, 18.807], [1.835, 1.513, 15.343], [0.122, 7.693, 14.664], [2.602, 3.4, 12.144], [9.713, 1.14, 14.509], [5.204, 7.63, 17.658], [10.249, 5.553, 12.289], [2.762, 7.924, 15.258], [0.476, 8.036, 12.25], [5.421, 1.447, 15.315], [6.772, 4.754, 8.227], [7.567, 2.427, 15.148], [0.047, 4.31, 17.397], [5.319, 8.648, 12.362], [8.629, 6.063, 14.169]]}, "run_times": ["melt and quench of 2 cells with the learned potential PET-MAD, 64 runs (158 atoms): 2,682 to 5,552 s each on 4 vCPUs (AMD EPYC, Intel Xeon).", "r²SCAN relaxation, 128 runs (158 atoms): 75 to 1,528 s each on 16 vCPUs (AMD EPYC, Intel Xeon).", "HSE06 single point, 4 runs (158 atoms): 374 to 922 s each on 16 vCPUs (AMD EPYC, Intel Xeon)."]}